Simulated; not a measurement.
{"formula": "Sr3TeO6", "space_group": "P2_1/c", "property": "lattice thermal conductivity", "of": {"temperature_K": 300}, "method": {"name": "the phonons' Boltzmann equation with three-phonon, four-phonon and isotope scattering, and wave-like tunnelling between branches, on forces from r²SCAN", "program": "The DFT code, phono3py 4.13 and FourPhonon 1.3, with our own scripts for the force constants", "known_error": "In our test of r²SCAN near 300 K on 44 crystals that are bonded in three dimensions, it lay typically 13% above single crystals' measured values and 50% above polycrystals', and one in ten was off by a factor of 2."}, "notes": ["The crystal is taken as perfectly ordered, and any mixing of its elements on one kind of site, as in a solid solution, would usually lower the conductivity, and greatly if their masses differ widely.", "The conductivity is a mean over directions, for the perfect lattice as it is at 0 K, whether or not that survives to this temperature.", "The force constants were fitted to the forces in 70 randomly displaced supercells, with Born charges found by perturbation theory with r²SCAN.", "The strongest bonds set the cubic forces' share, which says little of a loosely held atom.", "The carriers' medians are weighted by the heat that each mode carries, and that of the free path needn't be the product of the other two. These medians follow whichever modes still carry the heat, so more scattering can raise them.", "Branches are counted from the lowest at each wavevector.", "The phonons' mesh has 315 wavevectors, and a listed mode's share of the heat is that of all its equivalent wavevectors together. The modes nearest Γ also stand for the longer waves that the mesh misses, so their shares, and those of the lowest frequencies, depend on the mesh. The four-phonon rates are sampled at random, so the lifetime and share of a mode that is scattered mostly that way can be far off.", "Tunnelling between branches is in the conductivity, and is left out of the shares of the heat and of the medians.", "An element's sites are numbered in the order in which the structure lists them.", "Wavevectors q are in the reciprocal axes of the conventional cell.", "The values leave out spin–orbit coupling.", "The remaining notes are on the crystal's structure and ground state.", "The gap in r²SCAN is typically 20 to 30% too narrow, by our tests."], "caution": "The crystal's structure or ground state is in some doubt; see the notes after the results.", "structure": {"cell": {"a": 5.866, "b": 6.054, "c": 10.222, "beta": 124.85}, "sites": [["Sr", "2a", 0, 0, 0], ["Sr", "4e", 0.2605, 0.047, 0.7476], ["Te", "2d", 0.5, 0, 0.5], ["O", "4e", 0.185, 0.0423, 0.2816], ["O", "4e", 0.2768, 0.6779, 0.0433], ["O", "4e", 0.3895, 0.2374, 0.0602]], "relaxed_in": "r²SCAN", "starting_structure": "a calculated one from the Materials Project"}, "values": {"conductivity_W_per_m_K": 2.1, "conductivity_by_axis_W_per_m_K": {"a": 1.9, "b": 2.0, "c": 2.1}, "principal_conductivities_W_per_m_K": [1.9, 2.0, 2.3], "isotopically_pure_conductivity_W_per_m_K": 2.1, "conductivity_in_100_nm_grains_W_per_m_K": 1.7, "conductivity_by_axis_within_one_100_nm_grain_W_per_m_K": {"a": 1.5, "b": 1.6, "c": 1.7}, "frequency_below_which_heat_is_carried_in_100_nm_grains_cm-1": {"50%": 62, "90%": 176}, "percent_of_heat_by_the_lowest_three_branches_in_100_nm_grains": 64, "lattice_thermal_diffusivity_mm2_per_s": 0.92, "isochoric_heat_capacity_MJ_per_m3_K": 2.24, "heat_carriers": {"median_free_path_nm": 20, "median_speed_km_per_s": 2.9, "median_lifetime_ps": 5.9, "percent_of_heat_capacity_that_carries_half_the_heat": 0.45}, "frequency_below_which_heat_is_carried_cm-1": {"50%": 53, "90%": 155}, "percent_of_heat_by_frequency_cm-1": {"0 to 50": 48, "50 to 75": 23, "75 to 100": 8, "100 to 125": 5, "125 to 150": 5, "150 to 175": 3, "175 to 200": 2, "200 to 225": 1, "over 225": 5}, "percent_of_heat_by_branch": {"1": 21, "2": 25, "3": 26, "4": 3, "5": 1, "6": 2, "7 to 60": 22}, "modes_that_carry_the_most_heat": [{"branch": 3, "at": "q = (0, 0, 1/5)", "equivalent_wavevectors": 2, "frequency_cm-1": 48, "speed_km_per_s": 5.8, "lifetime_ps": 12, "percent_of_heat": 3.8}, {"branch": 3, "at": "q = (1/9, 1/7, −1/5)", "equivalent_wavevectors": 4, "frequency_cm-1": 60, "speed_km_per_s": 5.1, "lifetime_ps": 8.2, "percent_of_heat": 3.6}, {"branch": 3, "at": "q = (0, 1/7, 1/5)", "equivalent_wavevectors": 4, "frequency_cm-1": 63, "speed_km_per_s": 5.2, "lifetime_ps": 7.1, "percent_of_heat": 3.2}, {"branch": 3, "at": "q = (1/9, 1/7, 0)", "equivalent_wavevectors": 4, "frequency_cm-1": 66, "speed_km_per_s": 5.5, "lifetime_ps": 5.9, "percent_of_heat": 2.9}, {"branch": 3, "at": "q = (0, 1/7, 0)", "equivalent_wavevectors": 2, "frequency_cm-1": 45, "speed_km_per_s": 5.4, "lifetime_ps": 9.2, "percent_of_heat": 2.8}, {"branch": 2, "at": "q = (0, 1/7, 0)", "equivalent_wavevectors": 2, "frequency_cm-1": 28, "speed_km_per_s": 3.5, "lifetime_ps": 22, "percent_of_heat": 2.8}, {"branch": 3, "at": "q = (1/9, 0, −1/5)", "equivalent_wavevectors": 2, "frequency_cm-1": 42, "speed_km_per_s": 5.7, "lifetime_ps": 9.4, "percent_of_heat": 2.7}, {"branch": 3, "at": "q = (1/9, 0, 0)", "equivalent_wavevectors": 2, "frequency_cm-1": 41, "speed_km_per_s": 5.2, "lifetime_ps": 10, "percent_of_heat": 2.6}], "heat_capacity_weighted_anharmonic_linewidth_percent_of_frequency": 3.2, "cubic_forces_at_classical_thermal_displacements_percent_of_harmonic": 14, "four_phonon_percent_of_heat_carrying_phonons_scattering": 18, "tunnelling_percent_of_conductivity": 19}, "ground_state": {"method": "r²SCAN", "program": "dft", "energy_above_hull_meV_per_atom": 6, "magnetic_order": "none"}, "notes_on_the_results": {"notes": ["The direction of the lowest principal value lies 10° from a.", "The conductivity would be 21% higher without four-phonon scattering, and unchanged in the relaxation-time approximation.", "Our own correction for the longest sound waves, which phono3py's mesh samples poorly, gives 15% of the conductivity.", "The grains' walls are taken to scatter every phonon. The conductivity in grains includes 0.39 W/(m K) of tunnelling, which was calculated again with the walls' scattering added to the modes' widths. The values by axis within one grain include tunnelling.", "Tunnelling isn't calculated again for the mean values without four-phonon scattering and with one isotope of each element, but is held at 0.38 W/(m K).", "By the fitted force constants, the lowest optical mode at Γ is 83 cm⁻¹, with 55% of its kinetic energy on Sr (50% on Sr2), 26% on Te and 19% on O; and the lowest mode of the waves that double the cell, at q = (1/2, 0, 0), is 25 cm⁻¹, with 64% of its kinetic energy on Sr (37% on Sr2 and 27% on Sr1) and 36% on O (16% on O1 and 11% on O3). Under 40 cm⁻¹ the fit can be off by tens of cm⁻¹, and can hide a weak instability. A mode can be low because its atoms are heavy, so these shares needn't show which atom is held most loosely.", "A separate calculation of its harmonic spectrum, by frozen waves, found no imaginary mode at its own wavevectors.", "The remaining notes are on the crystal's structure and ground state.", "The crystal lies 6 meV per atom above another structure of this formula, a measured one (COD 8104520) in space group P-1."]}, "run_times": {"this_property": ["Drawing of randomly displaced supercells: 2 s on 4 vCPUs (Intel Xeon).", "r²SCAN single point, 58 runs: from 6 s (60 atoms, 2×2×2 k-mesh) to 53 s (100 atoms, 6 k-points) on 16 vCPUs, summing to 15 min.", "r²SCAN single point, 16 runs: from 28 s to 47 s (both of those: 60 atoms, 4 k-points) on 4 vCPUs (Intel Xeon), summing to 9.8 min.", "r²SCAN DFPT permittivity and Born charges with their ground state (20 atoms, 36 k-points, further k-points of its own for the field's response): 4 s on one H100 GPU.", "phono3py and FourPhonon, phonon Boltzmann transport with three-phonon scattering and randomly sampled four-phonon processes, after a fit of force constants to given forces (20 atoms, 315 three-phonon q-points): 5.0 min on 16 vCPUs (Intel Xeon).", "Together these used 6.1 vCPU-hours and 4 s of an H100."]}}